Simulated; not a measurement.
{"formula": "Li4Sr3Sb4", "space_group": "Immm", "property": "Mössbauer parameters", "of": {"nucleus": "121Sb"}, "method": {"name": "r²SCAN+rVV10", "program": "dft", "known_error": "In our tests its isomer shifts missed 16 measured ones by 0.5 mm/s on average, and its quadrupole couplings missed 83 measured ones of various elements, three of them Sb's, by 10% in the median."}, "notes": ["The parameters are for atoms at rest. Velocities are for the γ ray of 37.13 keV. The coupling is eQVzz, for the ground level's tabulated quadrupole moment Q of −543 mb (Stone, IAEA, INDC(NDS)-0833, 2021). A site's number counts its element's sites in the structure's order.", "The isomer shift is against InSb, from the density at the nucleus by a straight line that is fitted to the measured shifts of 16 sites. In our tests that line put InSb itself at +0.47 mm/s, and not at zero. How well it ranks similar crystals hasn't been tested.", "Spin–orbit coupling is left out, which can move the gradients at and beside Sb. In our tests it moved some heavy elements' by next to nothing, and Bi's in Bi₂Se₃ by over half."], "values": {"sites": {"Sb1": {"isomer_shift_mm_per_s": 0.89, "quadrupole_coupling_mm_per_s": -19.52, "Vzz_1e21_V_per_m2": 44.5, "asymmetry": 0.08, "Vzz_axis": "along b (towards a neighbouring Sb)"}, "Sb2": {"isomer_shift_mm_per_s": 1.73, "quadrupole_coupling_mm_per_s": -3.05, "Vzz_1e21_V_per_m2": 6.97, "asymmetry": 0.55, "Vzz_axis": "along b"}}, "mean_isomer_shift_mm_per_s": 1.31}, "structure": {"cell": {"a": 4.808, "b": 7.471, "c": 15.8}, "sites": [["Li", "8l", 0, 0.3065, 0.3241], ["Sr", "2a", 0, 0, 0], ["Sr", "4j", 0.5, 0, 0.3694], ["Sb", "4h", 0, 0.1904, 0.5], ["Sb", "4i", 0, 0, 0.2134]], "relaxed_in": "r²SCAN+rVV10", "starting_structure": "a measured one from the Crystallography Open Database"}, "ground_state": {"method": "r²SCAN+rVV10", "program": "dft", "energy_above_hull_meV_per_atom": 0, "magnetic_order": "none"}, "notes_on_the_results": {"notes": ["By Löwdin's projections, Sb1's valence shell holds 1.50 s and 3.88 p electrons, of which the p orbital along the axis of Vzz holds 0.96 electrons, and the two across it 1.46 each on average; Sb2's valence shell holds 1.53 s and 4.43 p electrons, of which the p orbital along the axis of Vzz holds 1.45 electrons, and the two across it 1.49 each on average. These counts move charge from anions to cations, so they compare only between sites with like neighbours, and to about 0.03 electron. In our tests such counts followed large changes of a gradient, but not always those of about 10%. In a few test crystals an s electron was worth about −19 mm/s of shift, and a p electron +1."]}, "run_times": {"this_property": ["r²SCAN+rVV10 single point with electric field gradients, 2 runs (11 atoms): 11 s (320 k-points) and 15 s (648 k-points) on 16 vCPUs (AMD EPYC).", "r²SCAN+rVV10 single point (11 atoms, 320 k-points): 16 s on 16 vCPUs (AMD EPYC).", "Together these used 11 vCPU-minutes."]}}